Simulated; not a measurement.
{"material": "amorphous B₄₇Si₂₉N₁₆H₈ at 2.179 g/cm³", "family": "covalent amorphous films", "design": {"base": "B", "second": "Si", "second_percent": 29, "third": "N", "third_percent": 16, "fourth": "H", "fourth_percent": 8, "packing": 86}, "nominal_atomic_percent": {"B": 47.0, "H": 8.0, "N": 16.0, "Si": 29.0}, "method": "One cell of this glass, which learned potentials quenched from the melt and DFT then relaxed. One cell's values scatter about the glass's. Springs hindered gas molecules from forming while it was hot, and where there is Si they also hinder any O from bonding to C or H. The density is an input. So fast a quench leaves far more dangling bonds than a real film has, and the composition may really crystallise or unmix. VASP then calculated the cells in r²SCAN+rVV10 at one k-point, without spin. A cell counts as relaxed if no force is over 0.15 eV/Å. A learned potential proposes how the ions follow a strain or a field, and directions in which it slides are pinned. That can leave one cell's modulus a fifth too high. The moduli are Voigt's averages, an upper bound. Neighbours are counted within 0.4 Å of the sum of their covalent radii but not across four-membered rings, and their means are over the atoms other than hydrogen. The mean bond length averages each kind of bond's median, and leaves out bonds to hydrogen. The formation energy is from the elements' crystals and molecules, whose runs had their own cutoff and k-meshes, with no correction. The electrons' responses are plain r²SCAN's. The spectrum is of independent electrons on a finer mesh, with the empty bands raised by HSE06's shift. The index is at 633 nm, from ε∞ in a finite field, with that spectrum's dispersion. A defect's absorption can pull a cell's index below √ε∞.", "check_against_measurements": {"summary": "Against measurements on deposited films, at their measured densities, this method's mean error, and its root-mean-square error in a change, were: Young's modulus 15% high and 31% (9 cases, and 4 with no value); index 31% high and 76% (10 cases, and 7 with no value); dielectric constant κ 4% low and 23% (13 cases, and 1 with no value). Over amorphous materials of all sorts, they were 1% high and 2% for 50 bond lengths, and 1% high and 13% for 53 coordination numbers. The index did no better than predicting no change. No formation energy or thermal conductivity was compared.", "properties": {"Young's modulus": {"bar": "missed, with an error in a change of 31%, against a bar of 22% and 143% for predicting no change", "least_change_taken_as_resolved": "37%"}, "dielectric constant κ": {"bar": "missed, with an error in a change of 23%, against a bar of 15% and 40% for predicting no change", "least_change_taken_as_resolved": "27%"}, "mean bond length": {"bar": "missed, with an error in a change of 2.7% among films, against a bar of 2% and 22% for predicting no change", "least_change_taken_as_resolved": "4%"}, "mean coordination number": {"bar": "missed, with an error in a change of 13% (15% among films), against a bar of 10% and 69% for predicting no change", "least_change_taken_as_resolved": "17%"}}, "failed": {"refractive index": "an error in a change of 76%, against a bar of 3.5% and 18% for predicting no change"}}, "atoms_in_the_cell": {"B": 49, "H": 8, "N": 17, "Si": 31}, "density_g_per_cm3": 2.179, "youngs_modulus_gpa": 145.419, "mean_coordination": 4.32, "mean_bond_length_angstrom": 1.866, "formation_energy_ev_per_atom": -0.039, "pressure_gpa": -1.288, "bulk_modulus_gpa": 95.435, "shear_modulus_gpa": 58.352, "failures": [], "structure_from_the_learned_potential": {"cubic_cell_side_angstrom": 10.786, "positions_angstrom": {"B": [[6.748, 9.734, 8.872], [1.752, 9.709, 3.347], [6.649, 10.713, 10.485], [6.894, 9.031, 10.458], [9.389, 3.827, 5.333], [5.483, 8.597, 9.717], [8.713, 9.755, 6.212], [3.812, 6.773, 8.238], [8.3, 5.055, 4.904], [0.93, 8.172, 3.443], [4.734, 8.101, 7.396], [1.239, 8.949, 0.461], [5.54, 9.503, 0.537], [2.52, 5.669, 8.612], [0.354, 7.701, 1.7], [9.447, 9.934, 2.814], [9.48, 8.717, 1.447], [3.873, 1.385, 0.749], [10.379, 9.442, 0.036], [0.877, 8.611, 6.853], [5.61, 0.242, 9.145], [5.282, 7.151, 8.946], [2.251, 0.969, 1.165], [3.509, 1.482, 10.053], [4.38, 0.687, 8.044], [2.047, 1.149, 5.498], [1.869, 10.2, 1.7], [8.22, 9.644, 7.825], [8.269, 0.593, 6.704], [9.991, 8.181, 3.059], [4.941, 0.217, 0.067], [9.59, 10.518, 1.132], [3.924, 8.374, 8.963], [3.242, 5.243, 3.686], [4.921, 9.626, 8.356], [0.662, 1.494, 1.409], [7.615, 3.711, 8.128], [6.354, 0.598, 4.311], [4.798, 5.561, 9.098], [0.598, 10.679, 0.696], [0.024, 9.599, 3.824], [0.139, 0.044, 2.429], [7.112, 1.251, 5.624], [1.257, 5.437, 2.189], [1.527, 0.958, 2.754], [1.938, 8.55, 2.022], [5.899, 5.153, 6.004], [4.167, 4.741, 7.741], [10.642, 3.103, 9.339]], "H": [[3.93, 3.625, 2.445], [4.576, 2.685, 4.573], [4.518, 0.774, 6.865], [3.504, 6.865, 0.385], [2.889, 2.047, 3.71], [5.629, 1.286, 8.411], [4.399, 5.494, 3.897], [4.262, 5.265, 10.131]], "N": [[2.819, 4.325, 8.146], [0.471, 6.272, 1.277], [0.663, 4.162, 2.644], [3.264, 1.48, 8.718], [9.211, 1.422, 7.461], [4.705, 4.435, 6.449], [10.657, 3.227, 5.375], [2.645, 2.312, 6.274], [0.765, 8.649, 8.233], [1.59, 6.283, 9.483], [2.586, 5.848, 2.592], [2.558, 4.354, 4.577], [0.651, 2.719, 8.2], [6.937, 4.578, 5.225], [0.194, 3.942, 10.521], [1.917, 1.799, 3.946], [0.719, 0.717, 6.076]], "Si": [[6.629, 4.46, 0.941], [8.545, 6.856, 3.873], [8.216, 1.036, 0.23], [3.003, 10.114, 4.897], [6.621, 4.823, 9.379], [7.507, 8.336, 5.392], [6.582, 1.934, 2.903], [1.928, 8.062, 9.489], [9.19, 6.721, 9.532], [4.898, 2.904, 1.58], [8.304, 5.627, 7.732], [5.389, 8.328, 2.189], [2.336, 2.715, 7.907], [1.849, 7.803, 5.276], [10.665, 2.012, 6.779], [8.266, 2.946, 1.663], [10.621, 3.26, 1.348], [3.693, 3.422, 5.481], [8.129, 10.505, 4.319], [3.358, 7.247, 1.807], [5.505, 9.548, 4.181], [1.141, 3.472, 4.154], [0.264, 5.69, 10.443], [7.598, 3.171, 6.176], [4.128, 8.082, 5.53], [8.802, 2.31, 8.981], [9.878, 8.932, 8.951], [10.668, 9.981, 5.738], [6.439, 6.93, 6.907], [6.957, 6.525, 2.127], [8.06, 7.713, 0.502]]}}, "structure_relaxed_by_dft": {"cubic_cell_side_angstrom": 10.786, "positions_angstrom": {"B": [[6.967, 9.753, 8.906], [1.819, 9.57, 3.395], [6.676, 10.558, 10.504], [6.689, 8.753, 10.291], [9.459, 3.956, 5.369], [4.976, 9.103, 9.854], [8.723, 9.778, 6.24], [3.841, 6.765, 8.314], [8.31, 5.183, 5.273], [0.884, 8.134, 3.463], [4.619, 8.123, 7.44], [1.204, 8.892, 0.486], [5.586, 9.439, 0.644], [2.513, 5.683, 8.679], [0.287, 7.684, 1.692], [9.453, 9.985, 2.837], [9.406, 8.701, 1.436], [3.85, 1.274, 0.663], [10.362, 9.428, 0.038], [0.899, 8.582, 6.847], [5.609, 10.767, 9.067], [5.304, 7.488, 9.008], [2.281, 0.869, 1.172], [3.604, 1.488, 9.957], [4.418, 0.65, 7.864], [2.115, 1.175, 5.504], [1.817, 10.158, 1.784], [8.297, 9.604, 7.845], [8.432, 0.709, 6.474], [9.946, 8.176, 3.062], [4.909, 10.783, 10.725], [9.578, 10.499, 1.127], [3.747, 8.41, 8.921], [3.261, 5.224, 3.612], [4.51, 9.724, 8.142], [0.675, 1.471, 1.373], [7.533, 3.599, 8.175], [6.398, 0.472, 4.261], [5.015, 5.83, 9.229], [0.614, 10.627, 0.719], [0.042, 9.598, 3.808], [0.164, 0.016, 2.393], [7.291, 1.37, 5.391], [1.234, 5.409, 2.157], [1.527, 0.957, 2.759], [1.902, 8.468, 2.029], [5.849, 5.328, 6.085], [4.163, 4.966, 7.837], [10.647, 3.09, 9.328]], "H": [[3.901, 3.448, 2.456], [4.71, 2.82, 4.661], [4.729, 0.981, 6.758], [3.517, 6.882, 0.326], [2.919, 2.06, 3.667], [5.625, 1.088, 8.369], [4.428, 5.455, 3.794], [4.416, 5.462, 10.222]], "N": [[2.934, 4.34, 8.333], [0.408, 6.248, 1.276], [0.656, 4.128, 2.615], [3.368, 1.502, 8.633], [9.258, 1.533, 7.34], [4.643, 4.64, 6.512], [10.691, 3.31, 5.364], [2.677, 2.385, 6.268], [0.737, 8.676, 8.22], [1.531, 6.289, 9.482], [2.587, 5.796, 2.51], [2.586, 4.373, 4.545], [0.714, 2.77, 8.193], [6.892, 4.677, 5.352], [0.183, 3.923, 10.526], [1.956, 1.792, 3.929], [0.765, 0.767, 6.054]], "Si": [[6.568, 4.359, 0.983], [8.483, 6.904, 3.946], [8.248, 0.947, 0.15], [3.052, 10.063, 4.949], [6.539, 4.641, 9.433], [7.391, 8.395, 5.466], [6.561, 1.766, 2.857], [1.848, 8.051, 9.496], [9.179, 6.688, 9.473], [4.871, 2.745, 1.568], [8.306, 5.56, 7.666], [5.371, 8.233, 2.254], [2.418, 2.765, 7.929], [1.831, 7.757, 5.28], [10.754, 2.088, 6.756], [8.232, 2.856, 1.629], [10.581, 3.226, 1.337], [3.738, 3.527, 5.52], [8.287, 10.689, 4.391], [3.342, 7.211, 1.752], [5.456, 9.466, 4.24], [1.179, 3.477, 4.126], [0.213, 5.671, 10.436], [7.449, 3.204, 6.203], [4.134, 7.946, 5.557], [8.839, 2.275, 8.945], [9.883, 8.917, 8.949], [10.741, 10.033, 5.721], [6.465, 7.012, 7.075], [6.938, 6.438, 2.169], [7.979, 7.602, 0.471]]}}, "run_times": ["melt and quenches on learned NEPs in LAMMPS, and an anneal on PET-MAD-S 1.6, 6 runs (104 to 107 atoms): 5,968 to 7,155 s each on 4 vCPUs (AMD EPYC).", "r²SCAN+rVV10 relaxation in VASP, 6 runs (104 to 107 atoms): 577 to 1,228 s each on 16 vCPUs (AMD EPYC, Intel Xeon).", "r²SCAN response to a field in VASP, 4 runs (104 to 107 atoms): 1,896 to 4,921 s each on 16 vCPUs (AMD EPYC).", "a step, with no result: 9,938 s on 16 vCPUs (AMD EPYC).", "r²SCAN+rVV10 elastic constants in VASP, 5 runs (104 to 107 atoms): 618 to 1,234 s each on 16 vCPUs (AMD EPYC, Intel Xeon).", "HSE06 levels in VASP, 4 runs (104 to 107 atoms): 91 to 101 s each on 16 vCPUs (AMD EPYC).", "r²SCAN optical spectrum in VASP, 4 runs (104 to 107 atoms): 267 to 482 s each on 16 vCPUs (AMD EPYC, Intel Xeon).", "r²SCAN+rVV10 force constants in VASP, 3 runs (104 to 107 atoms): 650 to 1,033 s each on 16 vCPUs (AMD EPYC, Intel Xeon).", "r²SCAN+rVV10 elastic constants in VASP, with no result: 628 s on 16 vCPUs (AMD EPYC)."]}